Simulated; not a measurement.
{"formula": "CaCoNb2N4", "space_group": "Cmcm", "property": "plasma frequency and Fermi velocity", "method": {"name": "r²SCAN", "program": "The DFT code and BoltzTraP2 26.3.1", "known_error": "In our tests on 28 metals, its plasma frequencies missed the measured ones by 13% in the median and were mostly too high, most of all in the magnets Fe and FeSn, at 1.7 and 2.6 times the measured."}, "notes": ["BoltzTraP2 interpolated the bands from 4167 irreducible k-points. The sums over the Fermi surface are at 300 K, without spin–orbit coupling. The plasma frequency is Drude's, unscreened. All electrons are taken to have one mean free path λ, which isn't calculated. Correlations that make electrons heavier are left out.", "These are the figures of the magnetic order that is given, and can change much with that order.", "The remaining notes are on the crystal's structure and ground state.", "r²SCAN can give a metal moments that are too large, or that the real one lacks, and can choose the wrong order.", "r²SCAN puts the magnetic metals Cr, Fe and Co too low in energy beside many of their compounds, so this crystal's energy above the hull may be too high."], "caution": "Some of these results are doubtful; see the notes after them.", "values": {"plasma_frequency_eV": 1.22, "rms_fermi_velocity_1e5_m_per_s": 2.48, "resistivity_times_mean_free_path_1e-16_ohm_m2": 89.6, "lowest_plasma_frequency_eV": 0.57, "highest_plasma_frequency_eV": 1.9, "resistivity_times_mean_free_path_along_best_axis_1e-16_ohm_m2": 39.2, "resistivity_times_mean_free_path_along_worst_axis_1e-16_ohm_m2": 304}, "structure": {"cell": {"a": 3.127, "b": 10.634, "c": 10.786}, "sites": [["Ca", "4c", 0, 0.1071, 0.25], ["Co", "4c", 0, 0.8396, 0.25], ["Nb", "8f", 0, 0.3691, 0.0521], ["N", "4a", 0, 0, 0], ["N", "4c", 0, 0.4408, 0.25], ["N", "8f", 0, 0.2713, 0.6093]], "relaxed_in": "r²SCAN", "starting_structure": "a calculated one from the Alexandria database"}, "ground_state": {"method": "r²SCAN", "program": "dft", "energy_above_hull_meV_per_atom": 46, "magnetic_order": "antiferromagnetic"}, "notes_on_the_results": {"notes": ["The plasma frequency is 1.90 eV along a, 0.74 along c and 0.57 along b, with a root mean square of 1.22. On their own k-mesh, these sums have 0.10 states per eV and atom at the Fermi level.", "The resistivity times λ is 39.2 × 10⁻¹⁶ Ω m² along a, 213 along c and 304 along b, with a harmonic mean of 89.6.", "In this method it has few carriers, whose number rests on a slight overlap of the bands, so these figures are only rough.", "The remaining notes are on the crystal's structure and ground state.", "The ground state's bands, in r²SCAN, touch or overlap only slightly, and that functional can close a real gap."]}, "run_times": {"this_property": ["r²SCAN single point with band energies, 14 runs (16 atoms, 576 k-points, spin-polarised): from 53 s (bands at 96 k-points) to 2.1 min (bands at 833 k-points) on 16 vCPUs (AMD EPYC), summing to 20 min.", "BoltzTraP2, band interpolation and Boltzmann transport, 4 runs (16 atoms, 8 bands): from 4 s (96 irreducible k-points) to 16 s (1,454 irreducible k-points) on 4 vCPUs (AMD EPYC), summing to 30 s.", "BoltzTraP2, band interpolation and Boltzmann transport (16 atoms, 8 bands, 4,167 irreducible k-points): 57 s on 32 vCPUs (AMD EPYC).", "Together these used 5.8 vCPU-hours."]}}